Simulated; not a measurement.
{"formula": "Th(TeO3)2", "space_group": "P2_1/c", "property": "Bader charges", "method": {"name": "r²SCAN, with Bader's analysis of the density", "program": "our DFT code", "known_error": "In our tests on over 100 crystals, our DFT code's and VASP's mean charges of an element differed by 0.01 e in the median, and by about 0.3 e at most, in perchlorates, where our DFT code's match a calculation with all the electrons."}, "notes": ["A Bader charge is not an oxidation state: in a salt it's usually smaller, and in an alloy it also counts how the atoms share the space.", "Our own script averages the atoms' charges, and gives any maximum of the density on a bond between two like atoms of a non-metal or metalloid to those atoms.", "The values leave out spin–orbit coupling.", "The remaining notes are on the crystal's structure and ground state.", "The gap in r²SCAN is typically 20 to 30% too narrow, by our tests."], "values": {"mean_charges_e": {"Th": 2.9, "Te": 2.38, "O": -1.28}, "mean_basin_volumes_Å3": {"Th": 17.5, "Te": 19.0, "O": 15.2}}, "structure": {"cell": {"a": 7.228, "b": 11.294, "c": 8.701, "beta": 124.44}, "sites": [["Th", "4e", 0.2497, 0.0928, 0.0086], ["Te", "4e", 0.2231, 0.074, 0.4576], ["Te", "4e", 0.3014, 0.7222, 0.5654], ["O", "4e", 0.0306, 0.0194, 0.707], ["O", "4e", 0.0716, 0.2192, 0.3967], ["O", "4e", 0.1147, 0.5979, 0.5473], ["O", "4e", 0.3468, 0.0984, 0.3182], ["O", "4e", 0.4625, 0.7478, 0.3205], ["O", "4e", 0.4926, 0.5994, 0.5838]], "relaxed_in": "r²SCAN", "starting_structure": "a calculated one from the Materials Project"}, "ground_state": {"method": "r²SCAN", "program": "our DFT code", "energy_above_hull_meV_per_atom": 0, "magnetic_order": "none"}, "run_times": {"this_property": ["Our DFT code, r²SCAN single point with Bader charges (36 atoms, 90 k-points): 47 s on 16 vCPUs (AMD EPYC)."]}}